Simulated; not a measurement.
{"series": "Core levels after adsorption of EtCOOH on hydroxylated SiO₂", "what_changes": "its form and face", "about": "These values are gathered from the members' own records, and the series may have further members that aren't given here. A pair of members is compared in the methods that have both. The methods disagree on it if two put it in opposite orders, each by more than any stated margin, and it's otherwise too close to tell if one is within that margin. Signs are counted likewise. A percentage is null where the mean size is within the margin. Agreement between methods doesn't show that they're right.", "quantities": [{"quantity": "O 1s binding energy from the clean face's vacuum level, in eV", "methods_and_checks": ["Plane-wave PAW DFT in VASP 6.6.1, as the difference of total energies with and without a core hole, corrected on a surface for the hole's periodic images. Each functional takes the same structure, which r²SCAN+rVV10 in our DFT code relaxed, mostly from a learned potential's proposal. Each element's binding energies are tied to one measured line, so the functionals' agreement on their size shows little, and it's their changes between members that test them. The runs have a frozen core, and on our test molecules r²SCAN's 2p shifts of Al, Si, P and S were on average 6 to 7% larger than all-electron PySCF's, by up to 0.6 eV, and some metals' were off by as large a share or more. A small shift whose initial- and final-state parts nearly cancel can be off by a larger one. A member with unlike atoms of an element gives the sort that its note names. Unless the quantity names an element, that atom can be of another element from one member to the next, as the one that binds comes first. Outside metals each face has its own zero, its vacuum level, so a change of binding energy between faces includes that of their potentials, and spectra wouldn't show it as it stands. Members can differ in their site and coverage, and their own records have the known errors."], "members": [{"member": "α-cristobalite SiO₂(101) with 4.9 single silanols per nm²", "note": "1s of O in EtCOOH (which has no bond to the surface), bonded to C; its sort is unchecked against measurements", "r²SCAN": 537.99, "HSE06": 537.97, "PBEsol": 538.03}, {"member": "amorphous SiO₂ with 4.1 OH per nm²", "note": "1s of O in EtCOOH (which has no bond to the surface), bonded to H and C; its sort is unchecked against measurements", "r²SCAN": 539.2, "HSE06": 539.2, "PBEsol": 539.13}]}, {"quantity": "shift from free EtCOOH's O bonded to C, in eV", "methods_and_checks": ["Plane-wave PAW DFT in VASP 6.6.1, as the difference of total energies with and without a core hole, corrected on a surface for the hole's periodic images. Each functional takes the same structure, which r²SCAN+rVV10 in our DFT code relaxed, mostly from a learned potential's proposal. Each element's binding energies are tied to one measured line, so the functionals' agreement on their size shows little, and it's their changes between members that test them. The runs have a frozen core, and on our test molecules r²SCAN's 2p shifts of Al, Si, P and S were on average 6 to 7% larger than all-electron PySCF's, by up to 0.6 eV, and some metals' were off by as large a share or more. A small shift whose initial- and final-state parts nearly cancel can be off by a larger one. A member with unlike atoms of an element gives the sort that its note names. Unless the quantity names an element, that atom can be of another element from one member to the next, as the one that binds comes first. Outside metals each face has its own zero, its vacuum level, so a change of binding energy between faces includes that of their potentials, and spectra wouldn't show it as it stands. Members can differ in their site and coverage, and their own records have the known errors."], "members": [{"member": "α-cristobalite SiO₂(101) with 4.9 single silanols per nm²", "note": "1s of O in EtCOOH (which has no bond to the surface), bonded to C; counted from free EtCOOH's O bonded to C; its sort is unchecked against measurements", "r²SCAN": -0.06, "HSE06": -0.09, "PBEsol": -0.1}, {"member": "amorphous SiO₂ with 4.1 OH per nm²", "note": "1s of O in EtCOOH (which has no bond to the surface), bonded to C; counted from free EtCOOH's O bonded to C; its sort is unchecked against measurements", "r²SCAN": -0.35, "HSE06": -0.38, "PBEsol": -0.42}], "agreement": {"margin": 0.1, "all methods": {"on_each_member's_sign": {"agree": 1, "disagree": 0, "too_close_to_tell": 1}, "on_each_pair's_order": {"agree": 1, "disagree": 0}}, "HSE06 against r²SCAN": {"on_each_member's_sign": {"agree": 1, "disagree": 0, "too_close_to_tell": 1}, "on_each_pair's_order": {"agree": 1, "disagree": 0}, "mean_difference": -0.03, "mean_absolute_difference_as_percent_of_the_mean_size": 14.6, "mean_absolute_difference_in_changes_between_members_as_percent_of_their_mean_size": 0.0}, "PBEsol against r²SCAN": {"on_each_member's_sign": {"agree": 1, "disagree": 0, "too_close_to_tell": 1}, "on_each_pair's_order": {"agree": 1, "disagree": 0}, "mean_difference": -0.055, "mean_absolute_difference_as_percent_of_the_mean_size": 26.8, "mean_absolute_difference_in_changes_between_members_as_percent_of_their_mean_size": 10.3}}}, {"quantity": "C 1s binding energy from the clean face's vacuum level, in eV", "methods_and_checks": ["Plane-wave PAW DFT in VASP 6.6.1, as the difference of total energies with and without a core hole, corrected on a surface for the hole's periodic images. Each functional takes the same structure, which r²SCAN+rVV10 in our DFT code relaxed, mostly from a learned potential's proposal. Each element's binding energies are tied to one measured line, so the functionals' agreement on their size shows little, and it's their changes between members that test them. The runs have a frozen core, and on our test molecules r²SCAN's 2p shifts of Al, Si, P and S were on average 6 to 7% larger than all-electron PySCF's, by up to 0.6 eV, and some metals' were off by as large a share or more. A small shift whose initial- and final-state parts nearly cancel can be off by a larger one. A member with unlike atoms of an element gives the sort that its note names. Unless the quantity names an element, that atom can be of another element from one member to the next, as the one that binds comes first. Outside metals each face has its own zero, its vacuum level, so a change of binding energy between faces includes that of their potentials, and spectra wouldn't show it as it stands. Members can differ in their site and coverage, and their own records have the known errors."], "members": [{"member": "α-cristobalite SiO₂(101) with 4.9 single silanols per nm²", "note": "1s of C in EtCOOH (which has no bond to the surface), bonded to 2 O and C; its sort is unchecked against measurements", "r²SCAN": 294.88, "HSE06": 295.13, "PBEsol": 294.72}, {"member": "amorphous SiO₂ with 4.1 OH per nm²", "note": "1s of C in EtCOOH (which has no bond to the surface), bonded to 2 O and C; its sort is unchecked against measurements", "r²SCAN": 294.57, "HSE06": 294.81, "PBEsol": 294.39}], "agreement": {"margin": 0.1, "all methods": {"on_each_member's_sign": {"agree": 2, "disagree": 0}, "on_each_pair's_order": {"agree": 1, "disagree": 0}}, "HSE06 against r²SCAN": {"on_each_member's_sign": {"agree": 2, "disagree": 0}, "on_each_pair's_order": {"agree": 1, "disagree": 0}, "mean_difference": 0.245, "mean_absolute_difference_as_percent_of_the_mean_size": 0.1, "mean_absolute_difference_in_changes_between_members_as_percent_of_their_mean_size": 3.2}, "PBEsol against r²SCAN": {"on_each_member's_sign": {"agree": 2, "disagree": 0}, "on_each_pair's_order": {"agree": 1, "disagree": 0}, "mean_difference": -0.17, "mean_absolute_difference_as_percent_of_the_mean_size": 0.1, "mean_absolute_difference_in_changes_between_members_as_percent_of_their_mean_size": 6.5}}}, {"quantity": "shift from free EtCOOH's C bonded to 2 O and C, in eV", "methods_and_checks": ["Plane-wave PAW DFT in VASP 6.6.1, as the difference of total energies with and without a core hole, corrected on a surface for the hole's periodic images. Each functional takes the same structure, which r²SCAN+rVV10 in our DFT code relaxed, mostly from a learned potential's proposal. Each element's binding energies are tied to one measured line, so the functionals' agreement on their size shows little, and it's their changes between members that test them. The runs have a frozen core, and on our test molecules r²SCAN's 2p shifts of Al, Si, P and S were on average 6 to 7% larger than all-electron PySCF's, by up to 0.6 eV, and some metals' were off by as large a share or more. A small shift whose initial- and final-state parts nearly cancel can be off by a larger one. A member with unlike atoms of an element gives the sort that its note names. Unless the quantity names an element, that atom can be of another element from one member to the next, as the one that binds comes first. Outside metals each face has its own zero, its vacuum level, so a change of binding energy between faces includes that of their potentials, and spectra wouldn't show it as it stands. Members can differ in their site and coverage, and their own records have the known errors."], "members": [{"member": "α-cristobalite SiO₂(101) with 4.9 single silanols per nm²", "note": "1s of C in EtCOOH (which has no bond to the surface), bonded to 2 O and C; counted from free EtCOOH's C bonded to 2 O and C; its sort is unchecked against measurements", "r²SCAN": -0.09, "HSE06": -0.07, "PBEsol": -0.15}, {"member": "amorphous SiO₂ with 4.1 OH per nm²", "note": "1s of C in EtCOOH (which has no bond to the surface), bonded to 2 O and C; counted from free EtCOOH's C bonded to 2 O and C; its sort is unchecked against measurements", "r²SCAN": -0.39, "HSE06": -0.38, "PBEsol": -0.48}], "agreement": {"margin": 0.1, "all methods": {"on_each_member's_sign": {"agree": 1, "disagree": 0, "too_close_to_tell": 1}, "on_each_pair's_order": {"agree": 1, "disagree": 0}}, "HSE06 against r²SCAN": {"on_each_member's_sign": {"agree": 1, "disagree": 0, "too_close_to_tell": 1}, "on_each_pair's_order": {"agree": 1, "disagree": 0}, "mean_difference": 0.015, "mean_absolute_difference_as_percent_of_the_mean_size": 6.2, "mean_absolute_difference_in_changes_between_members_as_percent_of_their_mean_size": 3.3}, "PBEsol against r²SCAN": {"on_each_member's_sign": {"agree": 1, "disagree": 0, "too_close_to_tell": 1}, "on_each_pair's_order": {"agree": 1, "disagree": 0}, "mean_difference": -0.075, "mean_absolute_difference_as_percent_of_the_mean_size": 31.2, "mean_absolute_difference_in_changes_between_members_as_percent_of_their_mean_size": 10.0}}}, {"quantity": "shift from free EtCOOH's O bonded to H and C, in eV", "methods_and_checks": ["Plane-wave PAW DFT in VASP 6.6.1, as the difference of total energies with and without a core hole, corrected on a surface for the hole's periodic images. Each functional takes the same structure, which r²SCAN+rVV10 in our DFT code relaxed, mostly from a learned potential's proposal. Each element's binding energies are tied to one measured line, so the functionals' agreement on their size shows little, and it's their changes between members that test them. The runs have a frozen core, and on our test molecules r²SCAN's 2p shifts of Al, Si, P and S were on average 6 to 7% larger than all-electron PySCF's, by up to 0.6 eV, and some metals' were off by as large a share or more. A small shift whose initial- and final-state parts nearly cancel can be off by a larger one. A member with unlike atoms of an element gives the sort that its note names. Unless the quantity names an element, that atom can be of another element from one member to the next, as the one that binds comes first. Outside metals each face has its own zero, its vacuum level, so a change of binding energy between faces includes that of their potentials, and spectra wouldn't show it as it stands. Members can differ in their site and coverage, and their own records have the known errors."], "members": [{"member": "α-cristobalite SiO₂(101) with 4.9 single silanols per nm²", "note": "1s of O in EtCOOH (which has no bond to the surface), bonded to H and C; counted from free EtCOOH's O bonded to H and C; its sort is unchecked against measurements", "r²SCAN": -0.67, "HSE06": -0.67, "PBEsol": -0.72}, {"member": "amorphous SiO₂ with 4.1 OH per nm²", "note": "1s of O in EtCOOH (which has no bond to the surface), bonded to H and C; counted from free EtCOOH's O bonded to H and C; its sort is unchecked against measurements", "r²SCAN": -0.81, "HSE06": -0.82, "PBEsol": -0.88}], "agreement": {"margin": 0.1, "all methods": {"on_each_member's_sign": {"agree": 2, "disagree": 0}, "on_each_pair's_order": {"agree": 1, "disagree": 0}}, "HSE06 against r²SCAN": {"on_each_member's_sign": {"agree": 2, "disagree": 0}, "on_each_pair's_order": {"agree": 1, "disagree": 0}, "mean_difference": -0.005, "mean_absolute_difference_as_percent_of_the_mean_size": 0.7, "mean_absolute_difference_in_changes_between_members_as_percent_of_their_mean_size": 7.1}, "PBEsol against r²SCAN": {"on_each_member's_sign": {"agree": 2, "disagree": 0}, "on_each_pair's_order": {"agree": 1, "disagree": 0}, "mean_difference": -0.06, "mean_absolute_difference_as_percent_of_the_mean_size": 8.1, "mean_absolute_difference_in_changes_between_members_as_percent_of_their_mean_size": 14.3}}}, {"quantity": "shift from free EtCOOH's C bonded to 3 H and C, in eV", "methods_and_checks": ["Plane-wave PAW DFT in VASP 6.6.1, as the difference of total energies with and without a core hole, corrected on a surface for the hole's periodic images. Each functional takes the same structure, which r²SCAN+rVV10 in our DFT code relaxed, mostly from a learned potential's proposal. Each element's binding energies are tied to one measured line, so the functionals' agreement on their size shows little, and it's their changes between members that test them. The runs have a frozen core, and on our test molecules r²SCAN's 2p shifts of Al, Si, P and S were on average 6 to 7% larger than all-electron PySCF's, by up to 0.6 eV, and some metals' were off by as large a share or more. A small shift whose initial- and final-state parts nearly cancel can be off by a larger one. A member with unlike atoms of an element gives the sort that its note names. Unless the quantity names an element, that atom can be of another element from one member to the next, as the one that binds comes first. Outside metals each face has its own zero, its vacuum level, so a change of binding energy between faces includes that of their potentials, and spectra wouldn't show it as it stands. Members can differ in their site and coverage, and their own records have the known errors."], "members": [{"member": "α-cristobalite SiO₂(101) with 4.9 single silanols per nm²", "note": "1s of C in EtCOOH (which has no bond to the surface), bonded to 3 H and C; counted from free EtCOOH's C bonded to 3 H and C; its sort is unchecked against measurements", "r²SCAN": -0.31, "HSE06": -0.31, "PBEsol": -0.38}, {"member": "amorphous SiO₂ with 4.1 OH per nm²", "note": "1s of C in EtCOOH (which has no bond to the surface), bonded to 3 H and C; counted from free EtCOOH's C bonded to 3 H and C; its sort is unchecked against measurements", "r²SCAN": -0.96, "HSE06": -0.97, "PBEsol": -1.03}], "agreement": {"margin": 0.1, "all methods": {"on_each_member's_sign": {"agree": 2, "disagree": 0}, "on_each_pair's_order": {"agree": 1, "disagree": 0}}, "HSE06 against r²SCAN": {"on_each_member's_sign": {"agree": 2, "disagree": 0}, "on_each_pair's_order": {"agree": 1, "disagree": 0}, "mean_difference": -0.005, "mean_absolute_difference_as_percent_of_the_mean_size": 0.8, "mean_absolute_difference_in_changes_between_members_as_percent_of_their_mean_size": 1.5}, "PBEsol against r²SCAN": {"on_each_member's_sign": {"agree": 2, "disagree": 0}, "on_each_pair's_order": {"agree": 1, "disagree": 0}, "mean_difference": -0.07, "mean_absolute_difference_as_percent_of_the_mean_size": 11.0, "mean_absolute_difference_in_changes_between_members_as_percent_of_their_mean_size": 0.0}}}, {"quantity": "shift from free EtCOOH's C bonded to 2 H and 2 C, in eV", "methods_and_checks": ["Plane-wave PAW DFT in VASP 6.6.1, as the difference of total energies with and without a core hole, corrected on a surface for the hole's periodic images. Each functional takes the same structure, which r²SCAN+rVV10 in our DFT code relaxed, mostly from a learned potential's proposal. Each element's binding energies are tied to one measured line, so the functionals' agreement on their size shows little, and it's their changes between members that test them. The runs have a frozen core, and on our test molecules r²SCAN's 2p shifts of Al, Si, P and S were on average 6 to 7% larger than all-electron PySCF's, by up to 0.6 eV, and some metals' were off by as large a share or more. A small shift whose initial- and final-state parts nearly cancel can be off by a larger one. A member with unlike atoms of an element gives the sort that its note names. Unless the quantity names an element, that atom can be of another element from one member to the next, as the one that binds comes first. Outside metals each face has its own zero, its vacuum level, so a change of binding energy between faces includes that of their potentials, and spectra wouldn't show it as it stands. Members can differ in their site and coverage, and their own records have the known errors."], "members": [{"member": "α-cristobalite SiO₂(101) with 4.9 single silanols per nm²", "note": "1s of C in EtCOOH (which has no bond to the surface), bonded to 2 H and 2 C; counted from free EtCOOH's C bonded to 2 H and 2 C; its sort is unchecked against measurements", "r²SCAN": -0.31, "HSE06": -0.3, "PBEsol": -0.36}, {"member": "amorphous SiO₂ with 4.1 OH per nm²", "note": "1s of C in EtCOOH (which has no bond to the surface), bonded to 2 H and 2 C; counted from free EtCOOH's C bonded to 2 H and 2 C; its sort is unchecked against measurements", "r²SCAN": -0.86, "HSE06": -0.86, "PBEsol": -0.92}], "agreement": {"margin": 0.1, "all methods": {"on_each_member's_sign": {"agree": 2, "disagree": 0}, "on_each_pair's_order": {"agree": 1, "disagree": 0}}, "HSE06 against r²SCAN": {"on_each_member's_sign": {"agree": 2, "disagree": 0}, "on_each_pair's_order": {"agree": 1, "disagree": 0}, "mean_difference": 0.005, "mean_absolute_difference_as_percent_of_the_mean_size": 0.9, "mean_absolute_difference_in_changes_between_members_as_percent_of_their_mean_size": 1.8}, "PBEsol against r²SCAN": {"on_each_member's_sign": {"agree": 2, "disagree": 0}, "on_each_pair's_order": {"agree": 1, "disagree": 0}, "mean_difference": -0.055, "mean_absolute_difference_as_percent_of_the_mean_size": 9.4, "mean_absolute_difference_in_changes_between_members_as_percent_of_their_mean_size": 1.8}}}]}